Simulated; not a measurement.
{"fragment": "SiH3SiH2SiH2", "formula": "Si3H7", "covered_by": "C6H6*, 3 in the cell, or 1.8 a nm²", "abbreviations": {"C6H6": "benzene, C6H6"}, "face": "tetragonal MoSi₂(112)", "about": "Part of a network of reactions for the thermal atomic layer deposition of MoSi2 on itself. The slab was cut from the crystal at rev-vdW-DF2's lattice (a = 3.215, c = 7.867 Å), and is 8.3 Å thick, with its lowest 57% of atoms held and Si outermost. In rev-vdW-DF2 it had the lowest surface energy of 19 endings of 9 low-index faces that aren't polar, each in its smallest cell, at chemical potentials midway between those of the film's equilibria with its two neighbouring solids. In rev-vdW-DF2's tests of this slab with Cl, CO and an adatom, a finer k-mesh than the energies' moved an energy of adsorption by up to 0.02 eV (1.8%), a wider cell (where the site was the same) by 0.03 eV (2.3%), and more held layers by 0.09 eV (7.4%), where the percentages are of those energies' mean size. Its outer atoms shift off their symmetric places, in patterns that lie within 0.02 eV a cell of one another. The film is taken to be this form of the crystal, though it may grow in another, or be amorphous.", "method": "Plane-wave PAW DFT in our DFT code. rev-vdW-DF2 made the structures and vibrations, from starts that learned potentials proposed, and r²SCAN+rVV10, optB88-vdW and RPBE are single points on those structures. optB88-vdW is close kin to rev-vdW-DF2, so their agreement shows little. RPBE has no dispersion, so it binds large fragments too weakly, to the slab and to each other. A star marks what is adsorbed. Energies are electronic, with no zero-point energy unless they say so. PET-MAD ran with D3 dispersion. The slab is Mo32Si80, with its lowest 64 atoms held, in a cell of 1.65 nm² by 27.5 Å, with a dipole correction. Its k-mesh is 2×2 shifted for structures and 2×2 shifted for energies, which are extrapolated from a Gaussian smearing of 0.2 eV. Each energy had a search for lower electronic states. rev-vdW-DF2's also tested for a magnet, and the other methods have spin only where it found one. In a bond or a structure the slab's atoms are marked (s) and the layer's (l), and z is from the slab's highest atom under the layer alone. Atoms count as bonded within 1.22 times the sum of their covalent radii plus 0.1 Å, and hollows of different stacking aren't told apart. Wavenumbers are with the slab held still, so by the reduced mass the stretch of a bond to one of its atoms is too low, by up to about half where that atom is much the lighter. The layer is held still too, so the stretch of a heavy atom's bond to one of its light atoms can be several times too low. The layer's copies are spectators, and whatever the equation names is added to them. Every structure has that same count, which stay whole on the slab but are arranged anew, and its energy is taken against the layer alone, as its own search arranged it, which needn't be the lowest way. What is added can squeeze the spectators into the rest of a small cell, which can cost more than on a wide face at this coverage. Only a metal atom that is added, bare or in a complex, may bond to spectators, and not if one of its ligands is their like. Any other bond to one counts as another species, and so as another step. Whether such a layer would form, or last at a process's temperature, isn't tested here.", "the_layer_alone_in_rev-vdW-DF2": {"copies_by_their_bonds": {"C to 1 Si (×2)": 3}}, "known_errors": ["Against 9 binding energies of H, O and small molecules on Ru, Rh and Ir, derived from measurements, the mean absolute error was 0.33 eV (29% of the mean size) in rev-vdW-DF2, 0.49 (43%) in r²SCAN+rVV10, 0.33 (29%) in optB88-vdW and 0.29 (25%) in RPBE. In rev-vdW-DF2, all of them were too strong. RPBE's error is mostly that of NH₃ and two alkanes, which it binds too weakly or not at all. In rev-vdW-DF2, 7 differences between them of over 0.2 eV (0.61 on average) were 25% off, and 100% had the right sign. So rev-vdW-DF2 missed our pass mark (0.2 eV and 25%, with differences under 50% off and 85% right in sign). Trends between faces are barely tested. No measured case had a halogen, a precursor or a large ligand, or was on Mo or a compound.", "That check is of clean faces. Among spectators only two values were checked, water's binding among O on Ru and CO's barrier to burning among O on Rh (with 0.44 of a layer, against the measured 0.5), and the mean absolute error was 0.18 eV (20% of the mean size) in rev-vdW-DF2, 0.33 (37%) in r²SCAN+rVV10, 0.18 (21%) in optB88-vdW and 0.27 (30%) in RPBE. These are too few for a pass.", "A lower arrangement may exist. A fragment that is no step's reactant has seldom had such a start.", "Of 161 random states and tops on covered faces, a search twice as long from another seed found one lower by over 0.1 eV for 29 (18%), by 1.12 eV at most, and only a higher one for 25. It found one for 1 of the 2 that had none.", "In 14 random cases with no spin in the narrower cells, VASP's r²SCAN+rVV10 gave the saddles' heights over their two ends within 0.008 eV of this program's on average (1.0% of their mean size), and 0.04 eV at worst."], "search": "The learned potential PET-MAD relaxed 128 starts, and then 64 changes to the lowest. Some were set aside, as a spectator rose out of contact with the slab (67 starts); it broke up (3 starts); it bonded to a spectator (2 starts). Another learned potential relaxed the lowest again. DFT relaxed 4 of the proposed structures.", "reaction": "3 SiH4(g) → SiH3SiH2SiH2* + 2.5 H2(g)", "its_energy_eV": {"covered": {"rev-vdW-DF2": -0.84, "r²SCAN+rVV10": -0.78, "optB88-vdW": -0.92, "RPBE": 0.21, "range": "1.13 eV, 164% of their mean size (0.14 eV without RPBE)", "signs": "differ, but only by RPBE's"}, "clean": {"rev-vdW-DF2": -1.02, "r²SCAN+rVV10": -1.05, "optB88-vdW": -1.06, "RPBE": -0.19}}, "rise_from_the_clean_face_eV": {"rev-vdW-DF2": 0.18, "r²SCAN+rVV10": 0.27, "optB88-vdW": 0.13, "RPBE": 0.4, "range": "0.27 eV, 110% of their mean size (0.14 eV without RPBE)", "signs": "agree"}, "in_rev-vdW-DF2": {"bonded": "Si to 1 Si", "bonded_on_the_clean_face": "Si to 1 Si", "bonds_to_the_slab_Å": {"Si1–Si(s)": [2.37]}, "own_bonds_Å": {"Si1–H2": 1.51, "Si1–H3": 1.5, "Si1–Si4": 2.36, "Si4–H5": 1.5, "Si4–H6": 1.5, "Si4–Si7": 2.35, "Si7–H8": 1.5, "Si7–H9": 1.5, "Si7–H10": 1.49}, "bader_charge_e": -0.1, "bader_charges_e": {"Si1": 1.25, "Si4": 1.25, "Si7": 1.9}, "work_function_eV": {"the_layer_alone": 4.27, "with_it": 4.39}, "wavenumbers_cm-1": "41 49 64 76 100 116 135 255 320 381 396 440 471 488 608 619 662 712 837 882 897 907 913 2069 2079 2086 2086 2112 2143 2152", "to_the_nearest_spectators_Å": ["Si1–H(l) 2.77", "Si1–H(l) 2.86", "H2–H(l) 3.53"], "structure_Å": "Si1 0.00 0.00 2.31; H2 0.76 -1.03 3.11; H3 0.56 1.34 2.71; Si4 -2.23 0.00 3.08; H5 -3.20 -0.43 2.01; H6 -2.40 -0.95 4.22; Si7 -2.78 2.17 3.80; H8 -4.11 2.23 4.48; H9 -2.83 3.08 2.61; H10 -1.73 2.69 4.73; Si(s) 0.22 -0.34 -0.02; H(l) 2.67 0.70 2.41; H(l) -0.79 -2.75 2.31; H(l) 3.32 -3.39 2.51"}, "notes": ["Some of the clean face's values are from a cell of another width."], "doubts": ["Some of these results are doubtful; see the notes after them."], "notes_on_the_results": {"doubts": ["In rev-vdW-DF2 1 of 4 starts of SiH3SiH2SiH2* didn't stay as they were. The lowest of those became SiH3SiH2SiH* + H*, 0.15 eV below the given state, which may be short-lived."]}, "run_times": ["a search for a fragment's layers with the learned potential PET-MAD (172 atoms): 1,796 s on 16 vCPUs (AMD EPYC).", "anneals by molecular dynamics, and relaxations with a learned potential, and not DFT (148 atoms): 67 s on one shared H100.", "relaxations with a learned potential, and not DFT, 2 runs (148 to 158 atoms): 3 s each on one shared H100.", "rev-vdW-DF2 relaxation of a slab in our DFT code, 8 runs (148 to 158 atoms): 180 to 932 s each on 16 vCPUs (AMD EPYC, Intel Xeon).", "rev-vdW-DF2 single point on a slab in our DFT code, with a search for lower electronic states, 4 runs (148 to 158 atoms): 74 to 316 s each on 16 vCPUs (AMD EPYC, Intel Xeon).", "a search for a fragment's poses with the learned potential PET-MAD (122 atoms): 567 s on 16 vCPUs (AMD EPYC).", "a search for a fragment's poses among spectators with the learned potential PET-MAD (158 atoms): 1,160 s on 16 vCPUs (AMD EPYC).", "r²SCAN+rVV10 single point on a slab in our DFT code, with a search for lower electronic states, 2 runs (148 to 158 atoms): 113 to 122 s each on 16 vCPUs (AMD EPYC).", "optB88-vdW single point on a slab in our DFT code, with a search for lower electronic states, 2 runs (148 to 158 atoms): 43 to 71 s each on 16 vCPUs (AMD EPYC, Intel Xeon).", "RPBE single point on a slab in our DFT code, with a search for lower electronic states, 2 runs (148 to 158 atoms): 33 to 35 s each on 16 vCPUs (AMD EPYC).", "rev-vdW-DF2 force constants of an adsorbate by finite differences in our DFT code, 2 runs (158 atoms): 847 to 1,604 s each on 16 vCPUs (Intel Xeon)."]}